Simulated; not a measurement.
{"formula": "NaFe(PO4)F", "space_group": "C2/c", "property": "refractive index and optical absorption", "method": {"name": "r²SCAN+U by independent particles, moved to HSE06's gap, without excitons, local fields, phonons or spin–orbit coupling", "program": "dft", "known_error": "We have no test on magnets, and in our tests on 54 other crystals with direct gaps over 1.2 eV, it missed the refractive index measured below the gap by 3% on average."}, "notes": ["In a magnet one shift for all transitions is crude, and those within an ion's own shell, which colour many such crystals, are missing.", "The onsets share the error of HSE06's gap. In our tests on 44 magnetic insulators of 3d metals, HSE06 missed the measured gap, mostly an edge of absorption, by 0.7 eV on average, and was usually too wide.", "The remaining notes are on the crystal's structure and ground state.", "In our tests on oxides, the gap in r²SCAN with a U missed measured ones by 0.5 eV on average, and was about as often too wide as too narrow.", "r²SCAN+U can choose the wrong magnetic order, or give one to a crystal that really has none."], "structure": {"cell": {"a": 6.557, "b": 8.467, "c": 7.251, "beta": 115.64}, "sites": [["Na", "4e", 0, 0.3376, 0.25], ["Fe", "4a", 0, 0, 0], ["P", "4e", 0, 0.6843, 0.25], ["O", "8f", 0.1027, 0.212, 0.6358], ["O", "8f", 0.1823, 0.4258, 0.903], ["F", "4e", 0, 0.0824, 0.25]], "relaxed_in": "r²SCAN+U (U = 2.5 eV on Fe)", "starting_structure": "a calculated one from the Open Quantum Materials Database"}, "values": {"refractive_index_at_long_wavelengths": 1.73, "electronic_permittivity": 2.99, "refractive_index_at_589_nm": 1.78, "refractive_index_at_589_nm_by_polarisation": {"at 8° from c": 1.7, "along b": 1.8, "nearly perpendicular to the bc plane": 1.82}, "birefringence_at_long_wavelengths": 0.086, "birefringence_at_589_nm": 0.114, "abbe_number": 21, "onset_of_direct_absorption_at_1_per_μm_eV": 3.8, "onset_above_band_gap_eV": 0.13, "onset_of_direct_absorption_at_10_per_μm_eV": 4.04, "direct_absorption_at_589_nm_per_μm": 0, "efficiency_of_an_ideal_solar_cell_0.5_μm_thick_by_direct_absorption_percent": 0.3}, "ground_state": {"method": "r²SCAN+U", "program": "dft", "energy_above_hull_meV_per_atom": 0, "magnetic_order": "antiferromagnetic"}, "notes_on_the_results": {"notes": ["Every transition is moved up by 1.13 eV, which makes the least direct gap 3.67 eV, as in HSE06. That is also its band gap.", "The transition across r²SCAN+U's least direct gap is forbidden or nearly so: its Kane energy 2|p|²/m is under 0.01 eV. No transition at that point up to 3.0 eV higher has a mean Kane energy of 1 eV.", "Some polarisation reaches 1 per μm at 3.77 eV, and at 3.92 eV all of them do, a spread of 0.15 eV. The first polarisation lies at 6° from a and the last at 6° from c, 76° apart.", "Up to 11 eV, the mean ε₂, smoothed by 0.1 eV, has peaks of 2.5 at 4.4 eV, 2.5 at 5.6 eV, 1.4 at 6.6 eV and 1.7 at 10.0 eV."]}, "run_times": {"this_property": ["HSE06 single point with band energies (32 atoms, 24 k-points, bands at 5 k-points, spin-polarised): 66 s on 16 vCPUs (Intel Xeon).", "r²SCAN+U single point with independent-particle optics (32 atoms, 120 k-points, 60-point k-mesh for the optics, 226 bands, k·p interpolation between the k-points, spin-polarised): 2.3 min on 16 vCPUs (Intel Xeon).", "r²SCAN+U single point with independent-particle optics (32 atoms, 120 k-points, 1 k-point for the optics, 67 empty bands, spin-polarised): 76 s on 16 vCPUs (Intel Xeon).", "Together these used 75 vCPU-minutes."]}}